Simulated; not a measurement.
{"series": "Capture at the levels of Sc_Hf–H_i in monoclinic HfO₂", "what_changes": "the charge", "about": "These values are gathered from the members' own records, and the series may have further members that aren't given here. A pair of members is compared in the methods that have both. The methods disagree on it if two put it in opposite orders, each by more than any stated margin, and it's otherwise too close to tell if one is within that margin. Signs are counted likewise. A percentage is null where the mean size is within the margin. Agreement between methods doesn't show that they're right.", "quantities": [{"quantity": "the level above the valence band, in eV", "methods_and_checks": ["DFT, in supercells of 120 to 224 sites, with the screened hybrid HSE06, r²SCAN with 1/ε∞ of exact exchange (DD-r²SCAN), the middle-range hybrid HISS and plain r²SCAN. Each has its own band edges and its own curves, along the line between the two charges' minima. A small v is a vacancy. HSE06's levels passed their lab check, missing 55 measured ones, mostly in Si, Ge and GaN, by 0.13 eV on average (10% of the gap), while HISS's and r²SCAN's failed it. HSE06's differences within a host missed by 0.14 eV, nearly their own mean size, its only three in oxides were about 0.4 eV too shallow, and no gate oxide or silicon nitride was checked."], "members": [{"member": "(+1/0)", "note": "Its own record has further notes.", "HSE06": 0.34, "DD-r²SCAN": 0.83, "HISS": 0.86}, {"member": "(-1/-2)", "note": "-1 is never the stable charge. Its own record has further notes.", "HSE06": 3.07, "DD-r²SCAN": 3.45, "HISS": 3.61, "r²SCAN": 2.28}], "agreement": {"margin": 0.03, "all methods": {"on_each_member's_sign": {"disagree": 0}, "on_each_pair's_order": {"disagree": 0}}, "DD-r²SCAN against HSE06": {"on_each_member's_sign": {"disagree": 0}, "on_each_pair's_order": {"disagree": 0}, "mean_difference": 0.435, "mean_absolute_difference_as_percent_of_the_mean_size": 25.5, "mean_absolute_difference_in_changes_between_members_as_percent_of_their_mean_size": 4.0}, "HISS against HSE06": {"on_each_member's_sign": {"disagree": 0}, "on_each_pair's_order": {"disagree": 0}, "mean_difference": 0.53, "mean_absolute_difference_as_percent_of_the_mean_size": 31.1, "mean_absolute_difference_in_changes_between_members_as_percent_of_their_mean_size": 0.7}}}, {"quantity": "the mean of the two charges' relaxation energies, in eV", "methods_and_checks": ["DFT, in supercells of 120 to 224 sites, with the screened hybrid HSE06, r²SCAN with 1/ε∞ of exact exchange (DD-r²SCAN), the middle-range hybrid HISS and plain r²SCAN. Each has its own band edges and its own curves, along the line between the two charges' minima. A small v is a vacancy. These missed their lab check: 20 in HSE06, mostly in GaN, were too large by 0.17 eV on average (53% of their mean), as an offset and not a factor, though changes within a host were good to 28%."], "members": [{"member": "(+1/0)", "note": "Its own record has further notes. HSE06's, DD-r²SCAN's and HISS's rest on an extended curve.", "HSE06": 1.14, "DD-r²SCAN": 1.23, "HISS": 1.41}, {"member": "(-1/-2)", "note": "-1 is never the stable charge. Its own record has further notes. HSE06's and r²SCAN's rest on an extended curve.", "HSE06": 2.55, "DD-r²SCAN": 2.6, "HISS": 2.75, "r²SCAN": 2.3}], "agreement": {"margin": 0.03, "all methods": {"on_each_member's_sign": {"disagree": 0}, "on_each_pair's_order": {"disagree": 0}}, "DD-r²SCAN against HSE06": {"on_each_member's_sign": {"disagree": 0}, "on_each_pair's_order": {"disagree": 0}, "mean_difference": 0.07, "mean_absolute_difference_as_percent_of_the_mean_size": 3.8, "mean_absolute_difference_in_changes_between_members_as_percent_of_their_mean_size": 2.8}, "HISS against HSE06": {"on_each_member's_sign": {"disagree": 0}, "on_each_pair's_order": {"disagree": 0}, "mean_difference": 0.235, "mean_absolute_difference_as_percent_of_the_mean_size": 12.7, "mean_absolute_difference_in_changes_between_members_as_percent_of_their_mean_size": 5.0}}}, {"quantity": "the classical barrier to capturing a hole, in eV, where the level is in the gap and the curves give one under 2.5", "methods_and_checks": ["DFT, in supercells of 120 to 224 sites, with the screened hybrid HSE06, r²SCAN with 1/ε∞ of exact exchange (DD-r²SCAN), the middle-range hybrid HISS and plain r²SCAN. Each has its own band edges and its own curves, along the line between the two charges' minima. A small v is a vacancy. These missed their lab check: half of 16 in HSE06 were 0.12 to 2.3 eV where the measured activation energy is under 0.09, so a high one doesn't show that the real capture is slow."], "members": [{"member": "(+1/0)", "note": "Its own record has further notes. HSE06's, DD-r²SCAN's and HISS's rest on an extended curve.", "DD-r²SCAN": 0.02, "HISS": 0.05}, {"member": "(-1/-2)", "note": "-1 is never the stable charge. Its own record has further notes."}]}]}